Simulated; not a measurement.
{"material": "TaSn₂ on AlN(0001)", "family": "contacts to nitride semiconductors", "design": {"semiconductor": "AlN", "face": "(0001)", "contact": "TaSn2"}, "name": "TaSn₂ on AlN(0001)", "semiconductor": "AlN", "semiconductor_face": "(0001)", "contact": "TaSn2", "contact_structure": "relaxed from COD 1527604", "contact_space_group": "Fddd", "spin": "none, so any magnetic order is left out", "terminating_element": null, "segregated_element": null, "method": "Periodic cells of alternating semiconductor and contact, each with two interfaces and its own orientation of the contact, which takes the strain. The learned potential PET-MAD chose each cell's endings and arrangement. Our DFT code then relaxed all but the semiconductor's middle in r²SCAN (PAW, 480 eV). A barrier joins r²SCAN's Fermi level to the bulk's HSE06 band edges through the electrostatic potential in that middle, with spin–orbit coupling in the valence edge. It is the named face's, and the interface energy is the mean of that face's and the opposite one's. The interface energy is against the bulk semiconductor and the strained contact, whose strain energy is the learned potential's, at the chemical potentials given, which are in the middle of any range that is left free, and against the pure element for any added atoms. That with no reservoir has each cell at the potentials that favour it least, of those that the two crystals allow. A relaxation has settled once its forces are under 0.12 eV/Å and the next step promises under 0.03 eV, or once they are under 0.35 eV/Å and two steps have gained under 0.03 eV.", "check_against_measurements": {"summary": "This method failed its comparison with measurements on such contacts. Against published electron barriers of 13 contacts on GaN and AlN, it was 1.16 eV off (root mean square), though studies of n-type and p-type layers differ by more than that among themselves. Within one study, the difference between two contacts was 1.00 eV off, which is worse than the 0.42 eV of predicting none. AlGaN₂, BN, most compounds and interface energies are unchecked. That comparison came before the search was made to favour stoichiometric faces, and a rerun of most of its cases was still worse than predicting none. The calculated gaps of GaN and AlN are 3.15 and 5.61 eV, against a measured 3.43 (Liu et al., MRS Proceedings) and 6.02 (Physical Review B 82, 075208, 2010). So these values are this method's, and aren't known to be a real contact's.", "properties": {}}, "notes": ["with one cell, the barrier is that of the arrangement found, and another search could give a different one", "on this polar face the barrier is rough, as the potential's slope in the semiconductor's middle is followed in a straight line to the face", "every interface is clean and at 0 K; the search lets the outer 3 to 4 Å of each crystal mix, which for a reactive metal can take up most or all of the contact, as that may be only 11 Å thick", "the search is short and can miss the lowest arrangement, and the barriers have no image lowering or band bending", "the k-mesh is shifted to leave out the zone's centre, so states at a band's very edge aren't sampled; a negative barrier means that the Fermi level lies in the band, and its size is rough", "VASP supplied the band edges' small steps from the k-mesh to the true extrema, and the spin–orbit shift", "in choosing the cells, any more or less N than a stoichiometric face has was priced at whichever end of the semiconductor's range of chemical potentials favours it least", "the search could add or remove outer atoms, so the element that meets the contact needn't be the one that usually ends this face"], "electron_barrier_eV": 1.9, "hole_barrier_eV": 3.71, "hse06_band_gap_eV": 5.61, "interface_energy_J_per_m2": 1.85, "interface_energy_with_no_reservoir_J_per_m2": 1.89, "values_are": "means over the cells", "cells_without_a_result": 0, "barrier_standard_error_eV": 0.27, "barrier_standard_error_is": "from the 0.27 eV by which such a contact's cells usually scatter", "chemical_potentials_against_the_elements_eV": {"Al": -1.63, "N": -1.63, "Ta": -0.11, "Sn": -0.06}, "cells": [{"contact_face": "(001)", "contact_strains_percent": [-5.1, -5.2], "area_angstrom2": 25.1, "formula": "Al27N27Sn16Ta7", "electron_barrier_eV": 1.9, "hole_barrier_eV": 3.71, "interface_energy_J_per_m2": 1.85, "rough_electron_barrier_at_the_opposite_face_eV": 2.88, "k_mesh": [6, 6, 1], "largest_force_eV_per_angstrom": 0.098, "relaxation_settled": true, "thickest_mixed_layer_angstrom": 0.0, "contact_atoms": 23, "contact_atoms_over_3.6_angstrom_from_the_semiconductors": 18, "structure_from_the_learned_potential": {"lattice_angstrom": [[0.0, 5.38, 0.0], [-4.659, -2.69, 0.0], [-0.785, 0.462, 43.112]], "species": ["Ta", "Sn", "Sn", "N", "N", "N", "Al", "Al", "Al", "N", "N", "N", "Al", "Al", "Al", "N", "N", "N", "Al", "Al", "Al", "N", "N", "N", "Al", "Al", "Al", "N", "N", "N", "Al", "Al", "Al", "N", "N", "N", "Al", "Al", "Al", "N", "N", "N", "Al", "Al", "Al", "N", "N", "N", "Al", "Al", "Al", "N", "N", "N", "Al", "Al", "Al", "Sn", "Sn", "Sn", "Ta", "Ta", "Sn", "Sn", "Sn", "Sn", "Ta", "Ta", "Sn", "Sn", "Sn", "Sn", "Ta", "Ta", "Sn", "Sn", "Sn"], "cartesian_positions_angstrom": [[-3.111, -0.006, -12.431], [-4.616, 2.683, -12.43], [-1.582, 2.685, -12.422], [-3.105, -0.002, -10.423], [-4.653, 2.687, -10.191], [-1.558, 2.686, -10.186], [-1.538, 4.474, -9.662], [-0.013, 1.784, -9.659], [-3.107, 1.802, -9.651], [-1.568, -0.888, -7.779], [-4.643, -0.888, -7.777], [-3.106, 1.772, -7.773], [-1.553, 2.689, -7.179], [-4.66, -2.69, -7.178], [-3.106, -0.003, -7.142], [-3.106, -0.001, -5.263], [-0.001, -0.001, -5.286], [-1.552, 2.689, -5.286], [-0.003, 1.791, -4.674], [-1.551, 4.48, -4.674], [-3.106, 1.796, -4.675], [0.0, 1.793, -2.781], [-1.553, 4.483, -2.781], [-3.106, 1.793, -2.781], [-3.106, 0.0, -2.193], [0.0, 0.0, -2.193], [-1.553, 2.69, -2.193], [-3.106, 0.0, -0.294], [0.0, 0.0, -0.294], [-1.553, 2.69, -0.294], [0.0, 1.793, 0.294], [-1.553, 4.483, 0.294], [-3.106, 1.793, 0.294], [0.0, 1.793, 2.193], [-1.553, 4.483, 2.193], [-3.106, 1.793, 2.193], [-3.106, 0.0, 2.781], [0.0, 0.0, 2.781], [-1.553, 2.69, 2.781], [-3.097, -0.005, 4.706], [-0.009, -0.005, 4.707], [-1.553, 2.7, 4.708], [0.0, 1.794, 5.232], [-1.554, 4.484, 5.272], [-3.106, 1.793, 5.232], [-3.104, 1.794, 7.146], [-4.657, -0.896, 7.147], [-1.553, -0.895, 7.289], [-4.61, -2.662, 7.708], [-1.551, 2.636, 7.706], [-3.154, 0.029, 7.712], [-1.55, 2.66, 9.643], [-4.63, 2.704, 9.645], [-3.134, 0.018, 9.652], [-1.553, -0.896, 9.756], [-0.005, 1.788, 10.302], [-3.101, 1.801, 10.303], [-4.639, -0.832, 12.971], [-3.14, 1.765, 12.974], [-1.563, -0.873, 14.761], [-3.89, -2.223, 15.419], [-1.558, 1.814, 15.46], [-3.886, 0.47, 16.494], [-0.78, 0.485, 17.968], [-2.338, 3.142, 17.972], [-3.89, 0.471, 19.48], [-1.562, -0.876, 20.418], [-3.893, -2.218, 20.495], [-1.565, 1.813, 21.435], [-0.018, 4.496, 22.943], [-3.11, -0.869, 22.946], [-1.565, 1.816, 24.439], [-3.895, 0.471, 25.396], [-1.566, -0.875, 25.526], [-3.896, -2.217, 26.226], [-0.732, 3.118, 28.004], [-2.411, 0.507, 28.015]]}, "structure_relaxed_in_r2scan": {"lattice_angstrom": [[0.0, 5.38, 0.0], [-4.659, -2.69, 0.0], [-0.822, 0.472, 42.959]], "species": ["Ta", "Sn", "Sn", "N", "N", "N", "Al", "Al", "Al", "N", "N", "N", "Al", "Al", "Al", "N", "N", "N", "Al", "Al", "Al", "N", "N", "N", "Al", "Al", "Al", "N", "N", "N", "Al", "Al", "Al", "N", "N", "N", "Al", "Al", "Al", "N", "N", "N", "Al", "Al", "Al", "N", "N", "N", "Al", "Al", "Al", "N", "N", "N", "Al", "Al", "Al", "Sn", "Sn", "Sn", "Ta", "Ta", "Sn", "Sn", "Sn", "Sn", "Ta", "Ta", "Sn", "Sn", "Sn", "Sn", "Ta", "Ta", "Sn", "Sn", "Sn"], "cartesian_positions_angstrom": [[-3.103, -0.0, -12.461], [-4.632, 2.674, -12.378], [-1.582, 2.706, -12.38], [-3.105, -0.0, -10.385], [-4.651, 2.688, -10.132], [-1.56, 2.686, -10.133], [-1.553, 4.484, -9.659], [0.001, 1.794, -9.66], [-3.106, 1.788, -9.645], [-1.571, -0.885, -7.752], [-4.641, -0.884, -7.753], [-3.106, 1.768, -7.744], [-1.553, 2.69, -7.187], [-4.659, -2.689, -7.187], [-3.106, -0.003, -7.137], [-3.106, 0.001, -5.246], [-0.002, -0.0, -5.276], [-1.551, 2.689, -5.276], [-0.003, 1.79, -4.683], [-1.55, 4.48, -4.683], [-3.106, 1.798, -4.684], [0.0, 1.793, -2.781], [-1.553, 4.483, -2.781], [-3.106, 1.793, -2.781], [-3.106, 0.0, -2.193], [0.0, 0.0, -2.193], [-1.553, 2.69, -2.193], [-3.106, 0.0, -0.294], [0.0, 0.0, -0.294], [-1.553, 2.69, -0.294], [0.0, 1.793, 0.294], [-1.553, 4.483, 0.294], [-3.106, 1.793, 0.294], [0.0, 1.793, 2.193], [-1.553, 4.483, 2.193], [-3.106, 1.793, 2.193], [-3.106, 0.0, 2.781], [0.0, 0.0, 2.781], [-1.553, 2.69, 2.781], [-3.107, 0.002, 4.684], [0.002, 0.001, 4.686], [-1.552, 2.688, 4.686], [0.002, 1.794, 5.27], [-1.554, 4.484, 5.261], [-3.105, 1.793, 5.27], [-3.104, 1.793, 7.178], [-4.656, -0.896, 7.178], [-1.555, -0.895, 7.165], [-4.665, -2.695, 7.754], [-1.55, 2.699, 7.754], [-3.1, -0.002, 7.764], [-1.551, 2.71, 9.658], [-4.674, 2.678, 9.658], [-3.096, -0.005, 9.678], [-1.554, -0.895, 10.309], [-0.009, 1.786, 10.238], [-3.103, 1.804, 10.238], [-4.685, -0.843, 12.896], [-3.178, 1.792, 12.899], [-1.607, -0.863, 14.067], [-3.938, -2.213, 15.303], [-1.603, 1.83, 15.364], [-3.929, 0.477, 16.291], [-0.833, 0.474, 17.812], [-2.369, 3.172, 17.813], [-3.929, 0.477, 19.331], [-1.599, -0.867, 20.266], [-3.928, -2.212, 20.363], [-1.598, 1.822, 21.249], [-0.034, 4.497, 22.788], [-3.16, -0.854, 22.788], [-1.597, 1.821, 24.332], [-3.926, 0.476, 25.222], [-1.596, -0.869, 25.392], [-3.926, -2.214, 26.088], [-0.778, 3.098, 27.855], [-2.419, 0.537, 27.856]]}}], "run_times": ["structure search with the learned potential PET-MAD (77 atoms): 478 s on 16 vCPUs (AMD EPYC).", "r²SCAN relaxation in our DFT code (77 atoms): 211 s on 16 vCPUs (AMD EPYC).", "r²SCAN single point in our DFT code (77 atoms): 204 s on 16 vCPUs (AMD EPYC)."]}